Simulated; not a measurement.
{"formula": "Cu3(OH)2F4", "space_group": "P2_1/c", "property": "electric field gradients and quadrupole couplings", "method": {"name": "r²SCAN+U (U = 3 eV on Cu)", "program": "dft", "known_error": "In our tests on 74 crystals, none a known magnet or with a U, 83 quadrupole couplings lay typically 10% from the measured ones, but small ones can be far off, and in four salts with nearly degenerate d orbitals Fe's Mössbauer splittings were mostly 1.6 to 3 times too large."}, "notes": ["The gradients are for atoms at rest. Vzz is the tensor's principal value of largest size. A coupling is the size of eQVzz/h, for the isotope's tabulated quadrupole moment Q (Stone, IAEA, INDC(NDS)-0833, 2021). A site's number counts its element's sites in the structure's order.", "The gradients are those of the magnetic state, whose order, uneven filling of the orbitals or slight distortion can give a site a gradient or an asymmetry that the structure's symmetry forbids. Where it makes a site's atoms differ, the largest is given. An NQR line leaves out the hyperfine field of that order, which would split it.", "Our tests had no ²H. Where water or a CH₃, NH₃ or NH₄ group turns, a measured coupling is an average, and can be far smaller.", "The remaining notes are on the crystal's structure and ground state.", "In our tests on five chlorides and bromides, the gap in r²SCAN with a U was up to 1.5 eV too narrow. We have tested no fluoride, whose gap may be several eV too narrow.", "r²SCAN+U can choose the wrong magnetic order, or give one to a crystal that really has none."], "caution": "The crystal's structure or ground state is in some doubt; see the notes after the results.", "values": {"sites": {"Cu1": {"Vzz_1e21_V_per_m2": -19.9, "asymmetry": 0.21, "Vzz_axis": "at 89° to its shortest bond (to O)", "isotope": "63Cu", "quadrupole_coupling_size_MHz": 106, "highest_NQR_line_MHz": 53.2}, "Cu2": {"Vzz_1e21_V_per_m2": -20.6, "asymmetry": 0.04, "Vzz_axis": "at 87° to its shortest bond (to F)", "isotope": "63Cu", "quadrupole_coupling_size_MHz": 110, "highest_NQR_line_MHz": 54.9}, "O": {"Vzz_1e21_V_per_m2": 7.91, "asymmetry": 0.21, "isotope": "17O", "quadrupole_coupling_size_MHz": 4.89, "highest_NQR_line_MHz": 1.46}, "H": {"Vzz_1e21_V_per_m2": 3.38, "asymmetry": 0.02, "isotope": "2H", "quadrupole_coupling_size_MHz": 0.234, "highest_NQR_line_MHz": 0.176}, "F1": {"Vzz_1e21_V_per_m2": 9.92, "asymmetry": 0.74}, "F2": {"Vzz_1e21_V_per_m2": 7.26, "asymmetry": 0.26}}}, "structure": {"cell": {"a": 5.489, "b": 4.775, "c": 9.849, "beta": 121.38}, "sites": [["Cu", "2a", 0, 0, 0], ["Cu", "4e", 0.335, 0.0423, 0.8245], ["O", "4e", 0.3327, 0.1736, 0.0143], ["H", "4e", 0.3335, 0.1291, 0.5427], ["F", "4e", 0.0378, 0.208, 0.1801], ["F", "4e", 0.3254, 0.6472, 0.1505]], "relaxed_in": "r²SCAN+U (U = 3 eV on Cu)", "starting_structure": "a measured one from the Crystallography Open Database"}, "ground_state": {"method": "r²SCAN+U", "program": "dft", "energy_above_hull_meV_per_atom": 0, "magnetic_order": "antiferromagnetic", "kind_of_order_is_decided_in_this_method": false}, "notes_on_the_results": {"notes": ["By Löwdin's projections, Cu1's d orbitals hold 9.20 electrons, and dxy + dx²−y² − (dxz + dyz)/2 − dz² is −0.72, with z along the axis of Vzz; Cu2's d orbitals hold 9.20 electrons, and dxy + dx²−y² − (dxz + dyz)/2 − dz² is −0.74, with z along the axis of Vzz. These counts move charge from anions to cations, so they compare only between sites with like neighbours, and to about 0.03 electron. A positive imbalance makes Vzz more positive, but uneven p orbitals, which aren't counted, often outweigh it.", "The remaining notes are on the crystal's structure and ground state.", "The magnetic order is undecided, since the lowest states are too close to rank with confidence.", "The gap depends on the order: in r²SCAN+U and on the same k-points, another state, with a net moment of 1.0 μB per formula unit, has a gap that is 0.09 eV wider.", "The electrons with a U may settle in several states, and this is the lowest that a search found in this cell."]}, "run_times": {"this_property": ["r²SCAN+U single point with electric field gradients (22 atoms, 192 k-points, spin-polarised): 58 s on 16 vCPUs (AMD EPYC).", "r²SCAN+U single point (22 atoms, 192 k-points, spin-polarised): 74 s on 16 vCPUs (AMD EPYC).", "Together these used 35 vCPU-minutes."]}}